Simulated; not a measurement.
{"formula": "Nb5Sn", "space_group": "Cmmm", "property": "Mössbauer parameters", "of": {"nucleus": "119Sn"}, "method": {"name": "r²SCAN", "program": "dft", "known_error": "In our tests its isomer shifts missed 27 measured ones by 0.12 mm/s on average, and its splittings were typically a quarter off, and too large for tin(II)."}, "notes": ["The parameters are for atoms at rest. Velocities are for the γ ray of 23.87 keV. The splitting has the sign of eQVzz, for the excited level's tabulated quadrupole moment Q of −132 mb (Stone, IAEA, INDC(NDS)-0833, 2021).", "The isomer shift is against CaSnO₃ or SnO₂, from the density at the nucleus by a straight line that is fitted to the measured shifts of 27 sites. How well it ranks similar crystals hasn't been tested.", "Spin–orbit coupling is left out, which can move the gradients at and beside Sn. In our tests it moved some heavy elements' by next to nothing, and Bi's in Bi₂Se₃ by over half.", "Where the asymmetry is near 1, the signs and Vzz's axis say little."], "values": {"sites": {"Sn": {"isomer_shift_mm_per_s": 1.47, "quadrupole_splitting_mm_per_s": 0.65, "Vzz_1e21_V_per_m2": -6.9, "asymmetry": 0.91, "Vzz_axis": "along a"}}}, "structure": {"cell": {"a": 4.625, "b": 13.806, "c": 3.48}, "sites": [["Nb", "2a", 0, 0, 0], ["Nb", "4i", 0, 0.3248, 0], ["Nb", "4j", 0, 0.1614, 0.5], ["Sn", "2c", 0.5, 0, 0.5]], "relaxed_in": "r²SCAN", "starting_structure": "a calculated one from the Alexandria database"}, "ground_state": {"method": "r²SCAN", "program": "dft", "energy_above_hull_meV_per_atom": 28, "magnetic_order": "none"}, "notes_on_the_results": {"notes": ["By Löwdin's projections, Sn's valence shell holds 1.21 s and 3.01 p electrons, of which the p orbital along the axis of Vzz holds 1.06 electrons, and the two across it 0.98 each on average. These counts move charge from anions to cations, so they compare only between sites with like neighbours, and to about 0.03 electron. In our tests an imbalance of under 0.2 electron followed the gradient poorly. In a few test crystals an s electron was worth about +3.6 mm/s of shift, and a p electron −0.4."]}, "run_times": {"this_property": ["r²SCAN single point with electric field gradients (6 atoms, 3,600 k-points): 14 s on 16 vCPUs (AMD EPYC).", "r²SCAN single point with electric field gradients (6 atoms, 1,728 k-points): 26 s on 4 vCPUs (AMD EPYC).", "r²SCAN single point (6 atoms, 756 k-points): 19 s on 4 vCPUs (AMD EPYC).", "Together these used 6.7 vCPU-minutes."]}}